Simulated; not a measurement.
{"formula": "B4C", "space_group": "Cm", "property": "the elastic constants, and the bulk, shear and Young's moduli", "method": {"name": "small strains, starting from the crystal as relaxed in r²SCAN", "program": "our DFT code", "run_in": "r²SCAN", "as_run": ["Our DFT code strained the relaxed crystal, in r²SCAN."], "by_quantity": ["elastic constant C₁₁, elastic constant C₁₂, elastic constant C₁₃, elastic constant C₃₃, elastic constant C₄₄, elastic constant C₆₆: r²SCAN; in the model cell's axes, which needn't be the real crystal's"], "in_general": "The cell is strained slightly along each independent direction, its atoms are relaxed, and the elastic constants are read from the stresses, in the ground state's own method and magnetic order. The moduli are Hill's means for a dense polycrystal at 0 K. They say how a perfect crystal gives at first, and nothing of when it yields or breaks. Our DFT code, VASP or ABINIT gives the forces and stresses, and our own scripts fit the constants to them. Outside our DFT code they also relax the atoms, and they correct VASP's stress for its cutoff.", "caveats": ["Real boron carbide has mostly B₁₁C icosahedra and C–B–C chains, and is rhombohedral because the C takes different places in different icosahedra. In this ordered monoclinic model it always takes the same."]}, "notes": ["Our DFT code strained the relaxed crystal, in r²SCAN."], "structure": {"cell": {"a": 8.753, "b": 5.594, "c": 5.045, "beta": 118.8}, "sites": [["B", "2a", 0, 0, 0], ["B", "2a", 0.1852, 0, 0.6568], ["B", "2a", 0.3834, 0, 0.6312], ["B", "2a", 0.6939, 0, 0.8083], ["B", "4b", 0.0249, 0.1625, 0.324], ["B", "4b", 0.1327, 0.2568, 0.1185], ["B", "4b", 0.2509, 0.2543, 0.5141], ["B", "4b", 0.3566, 0.161, 0.304], ["C", "2a", 0.1965, 0, 0.9944], ["C", "2a", 0.5729, 0, 0.9232], ["C", "2a", 0.8177, 0, 0.701]], "relaxed_in": "r²SCAN", "starting_structure": "a calculated one from the Materials Project"}, "values": {"bulk_modulus_in_GPa": 246, "shear_modulus_in_GPa": 212, "Young's_modulus_in_GPa": 495}, "notes_on_the_results": {"notes": ["Elastic constants in GPa (atoms relaxed under strains of about 1%, x along a and y in the plane of a and b): C₁₁ = 522, C₁₂ = 96.9, C₁₃ = 92.2, C₂₂ = 569, C₂₃ = 88.3, C₃₃ = 576, C₄₄ = 216, C₅₅ = 205, C₆₆ = 197, C₁₅ = −34.6, C₂₅ = 49.7, C₃₅ = 36.6, C₄₆ = 36.0.", "A polycrystal, by Hill's mean: bulk modulus 246 GPa, shear modulus 212 GPa, Young's modulus 495 GPa, Poisson's ratio 0.17."]}, "run_times": {"this_calculation": ["Our DFT code, r²SCAN relaxation in a fixed cell for the elastic constants, 9 runs (15 atoms, 180 k-points): from 18 s to 49 s (both of those: 6 steps) on 16 vCPUs, summing to 4.3 min."]}}